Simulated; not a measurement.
{"formula": "Cu5MgO8", "space_group": "F-43m", "property": "refractive index and optical absorption", "method": {"name": "r²SCAN by independent particles, moved to HSE06's gap, without excitons, local fields, phonons or spin–orbit coupling", "program": "dft", "known_error": "We have no test on magnets, and in our tests on 54 other crystals with direct gaps over 1.2 eV, it missed the refractive index measured below the gap by 3% on average."}, "notes": ["HSE06 can hold up moments and open a false gap in a compound of more than divalent copper that is really a metal.", "The onsets share the error of HSE06's gap. In our tests on nine magnetic oxides of copper, HSE06's gap was always wider than the measured one, by 1.4 eV on average.", "The remaining notes are on the crystal's structure and ground state.", "r²SCAN can choose the wrong magnetic order, or give one to a crystal that really has none."], "caution": "Some of these results are doubtful; see the notes after them.", "values": {"refractive_index_at_long_wavelengths": 2.82, "electronic_permittivity": 7.95, "refractive_index_at_589_nm": 3.31, "abbe_number": null, "onset_of_direct_absorption_at_1_per_μm_eV": 2.39, "onset_above_band_gap_eV": 0.23, "onset_of_direct_absorption_at_10_per_μm_eV": 2.57, "direct_absorption_at_589_nm_per_μm": 0, "efficiency_of_an_ideal_solar_cell_0.5_μm_thick_by_direct_absorption_percent": 13.1}, "structure": {"cell": {"a": 8.257}, "sites": [["Cu", "4a", 0, 0, 0], ["Cu", "16e", 0.6241, 0.6241, 0.6241], ["Mg", "4c", 0.25, 0.25, 0.25], ["O", "16e", 0.3863, 0.3863, 0.3863], ["O", "16e", 0.8651, 0.8651, 0.8651]], "relaxed_in": "r²SCAN", "starting_structure": "a calculated one from the Alexandria database"}, "ground_state": {"method": "r²SCAN", "program": "dft", "energy_above_hull_meV_per_atom": 31, "magnetic_order": "antiferromagnetic"}, "notes_on_the_results": {"notes": ["Every transition is moved up by 1.98 eV, which makes the least direct gap 2.37 eV, as in HSE06. The band gap in HSE06 is 2.16 eV, and without phonons nothing is absorbed between the two.", "The transition across r²SCAN's least direct gap is forbidden or nearly so: its Kane energy 2|p|²/m is under 0.01 eV. No transition at that point up to 3.0 eV higher has a mean Kane energy of 1 eV.", "The polarisations' onsets lie close together: their spread, from where one reaches 1 per μm to where all do, is 0.02 eV.", "Up to 9 eV, the mean ε₂, smoothed, has peaks of 18 at 3.5 eV, 8.8 at 4.7 eV and 2.5 at 6.7 eV.", "The mean index rises by 0.8028 from 656 to 486 nm, for an Abbe number of 2.9, which doesn't count, since the crystal absorbs at or near those wavelengths.", "Sunlight (AM1.5G) offers 11.4 mA/cm² above the band gap of 2.16 eV, of which a film 500 nm thick on a mirror, with no reflection at its front, absorbs 7.7 by direct transitions. With only the radiative loss of a perfect absorber with that gap, a film's efficiency would be 13.1%. That is as uncertain as the absorption near the edge.", "The shift exceeds the gap that it corrects, so the strength of the absorption near the edge is uncertain. Where that absorption is strong, the index is uncertain too, even at long wavelengths. In a magnet one shift for all transitions is crude, and those within an ion's own shell, which colour many such crystals, are missing. Its magnetic order, with its orbitals, has less symmetry than the given structure, and so adds to any difference between polarisations. Domains, or warmth, would average that part out.", "The order of its spins splits polarisations that the given structure makes alike, so the spread of the onsets is unsure, and the birefringence may owe something to that order.", "The remaining notes are on the crystal's structure and ground state.", "In its magnetic order, a distortion strains the crystal by up to 2.6% and shifts atoms by up to 0.05 Å, which is averaged out in the structure that is given.", "Without a U, the gap in r²SCAN of a compound with moments on an open d shell can be several times too narrow."]}, "run_times": {"this_property": ["HSE06 single point with band energies (28 atoms, 32 k-points, bands at 1 k-point, spin-polarised): 2.1 min on 16 vCPUs (AMD EPYC).", "r²SCAN single point with independent-particle optics, 2 runs (28 atoms, 150 k-points, spin-polarised): 96 s (1 k-point for the optics, 32 empty bands) and 15 min (69 empty bands) on 16 vCPUs (AMD EPYC).", "Together these used 5.0 vCPU-hours."]}}